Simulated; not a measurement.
{"formula": "NbRuIrPt", "space_group": "Pmmm", "property": "plasma frequency and Fermi velocity", "method": {"name": "r²SCAN", "program": "The DFT code and BoltzTraP2 26.3.1", "known_error": "In our tests on 28 metals, its plasma frequencies missed the measured ones by 13% in the median and were mostly too high, most of all in the magnets Fe and FeSn, at 1.7 and 2.6 times the measured."}, "notes": ["BoltzTraP2 interpolated the bands from 546 irreducible k-points. The sums over the Fermi surface are at 300 K, without spin–orbit coupling. The plasma frequency is Drude's, unscreened. All electrons are taken to have one mean free path λ, which isn't calculated. Correlations that make electrons heavier are left out."], "structure": {"cell": {"a": 3.828, "b": 3.909, "c": 3.977}, "sites": [["Nb", "1a", 0, 0, 0], ["Ru", "1f", 0.5, 0.5, 0], ["Ir", "1d", 0.5, 0, 0.5], ["Pt", "1g", 0, 0.5, 0.5]], "relaxed_in": "r²SCAN", "starting_structure": "a calculated one from the Alexandria database"}, "values": {"plasma_frequency_eV": 5.57, "rms_fermi_velocity_1e5_m_per_s": 6.81, "resistivity_times_mean_free_path_1e-16_ohm_m2": 11.3, "lowest_plasma_frequency_eV": 5.09, "highest_plasma_frequency_eV": 6.1, "resistivity_times_mean_free_path_along_best_axis_1e-16_ohm_m2": 9.32, "resistivity_times_mean_free_path_along_worst_axis_1e-16_ohm_m2": 13.6}, "ground_state": {"method": "r²SCAN", "program": "dft", "energy_above_hull_meV_per_atom": 5, "magnetic_order": "none"}, "notes_on_the_results": {"notes": ["The plasma frequency is 6.10 eV along c, 5.46 along b and 5.09 along a, with a root mean square of 5.57. On their own k-mesh, these sums have 0.38 states per eV and atom at the Fermi level.", "The resistivity times λ is 9.32 × 10⁻¹⁶ Ω m² along c, 11.8 along b and 13.6 along a, with a harmonic mean of 11.3."]}, "run_times": {"this_property": ["r²SCAN single point with band energies, 3 runs (4 atoms, 686 k-points): from 13 s (bands at 219 k-points) to 16 s (bands at 320 k-points) on 4 vCPUs (AMD EPYC), summing to 43 s.", "BoltzTraP2, band interpolation and Boltzmann transport, 2 runs (4 atoms, 6 bands): 11 s (219 irreducible k-points) and 11 s (546 irreducible k-points) on 4 vCPUs (Intel Xeon).", "Together these used 4.3 vCPU-minutes."]}}